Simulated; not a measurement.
{"formula": "Na3HO", "space_group": "P2_1/m", "property": "refractive index and optical absorption", "method": {"name": "r²SCAN by independent particles, moved to HSE06's gap, without excitons, local fields, phonons or spin–orbit coupling", "program": "dft", "known_error": "In our tests on 54 crystals with direct gaps over 1.2 eV, it missed the refractive index measured below the gap by 3% on average, while Abbe numbers were about a quarter too high, and absorption near the edge was often only half the measured."}, "notes": ["The onsets share the error of HSE06's gap. In our tests on 150 semiconductors to which it gave 1 to 4 eV, HSE06 missed the measured gap by 0.3 eV on average, and was up to about 1 eV too narrow in ionic ones.", "Coordinates of k are in the reciprocal axes of the conventional cell.", "The remaining notes are on the crystal's structure and ground state.", "The gap in r²SCAN is typically 20 to 30% too narrow, by our tests."], "structure": {"cell": {"a": 6.352, "b": 3.361, "c": 6.674, "beta": 94.36}, "sites": [["Na", "2e", 0.0126, 0.25, 0.1659], ["Na", "2e", 0.6215, 0.25, 0.8978], ["Na", "2e", 0.6787, 0.25, 0.3716], ["O", "2e", 0.2386, 0.25, 0.8806], ["H", "2e", 0.3104, 0.25, 0.3681]], "relaxed_in": "r²SCAN", "starting_structure": "a calculated one from the Alexandria database"}, "values": {"refractive_index_at_long_wavelengths": 1.63, "electronic_permittivity": 2.67, "refractive_index_at_589_nm": 1.68, "refractive_index_at_589_nm_by_polarisation": {"along b": 1.65, "at 33° from c": 1.7, "at 37° from a": 1.71}, "birefringence_at_long_wavelengths": 0.051, "birefringence_at_589_nm": 0.059, "abbe_number": 17, "onset_of_direct_absorption_at_1_per_μm_eV": 3.58, "onset_above_band_gap_eV": 0.05, "onset_of_direct_absorption_at_10_per_μm_eV": 4.26, "direct_absorption_at_589_nm_per_μm": 0, "efficiency_of_an_ideal_solar_cell_0.5_μm_thick_by_direct_absorption_percent": 0.9}, "ground_state": {"method": "r²SCAN", "program": "dft", "energy_above_hull_meV_per_atom": 69, "magnetic_order": "none"}, "notes_on_the_results": {"notes": ["Every transition is moved up by 0.86 eV, which makes the least direct gap 3.54 eV, as in HSE06. That is also its band gap, to within 0.02 eV.", "The transition across r²SCAN's least direct gap, at a point near k = (0.29, 0, −0.4), is weak: its Kane energy 2|p|²/m is 0.41 eV, as a mean over polarisations. No transition at that point up to 3.0 eV higher has a mean Kane energy of 1 eV.", "Some polarisation reaches 1 per μm at 3.54 eV, and at 4.16 eV all of them do, a spread of 0.63 eV. The first polarisation lies along b and the last nearly perpendicular to the bc plane, 90° apart.", "Up to 11 eV, the mean ε₂, smoothed by 0.1 eV, has peaks of 3.7 at 6.6 eV and 2.6 at 8.5 eV."]}, "run_times": {"this_property": ["HSE06 single point with band energies (10 atoms, 72 k-points, bands at 7 k-points): 10 s on 16 vCPUs (Intel Xeon).", "r²SCAN single point with independent-particle optics (10 atoms, 140 k-points, 70-point k-mesh for the optics, 65 bands, k·p interpolation between the k-points): 40 s on 4 vCPUs (Intel Xeon).", "r²SCAN single point with independent-particle optics (10 atoms, 140 k-points, 1 k-point for the optics, 17 empty bands): 17 s on 4 vCPUs (Intel Xeon).", "Together these used 6.5 vCPU-minutes."]}}